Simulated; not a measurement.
{"formula": "KUO3Br", "space_group": "Cmcm", "property": "Bader charges", "method": {"name": "r²SCAN, with Bader's analysis of the density", "program": "our DFT code", "known_error": "In our tests on over 100 crystals, our DFT code's and VASP's mean charges of an element differed by 0.01 e in the median, and by about 0.3 e at most, in perchlorates, where our DFT code's match a calculation with all the electrons."}, "notes": ["Sites are numbered by element in the order of the structure's list, and are given only where an element's atoms differ by 0.05 e or more.", "A Bader charge is not an oxidation state: in a salt it's usually smaller, and in an alloy it also counts how the atoms share the space.", "Our own script averages the atoms' charges, and gives any maximum of the density on a bond between two like atoms of a non-metal or metalloid to those atoms.", "The values leave out spin–orbit coupling.", "The remaining notes are on the crystal's structure and ground state.", "Where empty 5f levels set the gap, that in r²SCAN can be far narrower than a hybrid functional's, and we haven't tested it against measurement.", "With spin–orbit coupling a gap in r²SCAN is usually too narrow, so it needn't be nearer the real one than the gap without."], "caution": "The crystal's structure or ground state is in some doubt; see the notes after the results.", "structure": {"cell": {"a": 6.942, "b": 17.981, "c": 4.147}, "sites": [["K", "4c", 0, 0.134, 0.25], ["U", "4c", 0, 0.4149, 0.25], ["O", "4c", 0, 0.5417, 0.25], ["O", "8g", 0.2383, 0.9102, 0.25], ["Br", "4c", 0, 0.7143, 0.25]], "relaxed_in": "r²SCAN", "starting_structure": "a calculated one, made by putting other elements into a structure from the Materials Project or the Crystallography Open Database and relaxing it with the learned potential PET-OMat"}, "values": {"mean_charges_e": {"K": 0.89, "U": 2.96, "O": -1.05, "Br": -0.7}, "charges_of_unlike_sites_e": {"O1": -1.15, "O2": -1.0}, "mean_basin_volumes_Å3": {"K": 20.8, "U": 15.3, "O": 16.5, "Br": 39.5}}, "ground_state": {"method": "r²SCAN", "program": "our DFT code", "energy_above_hull_meV_per_atom": 0, "magnetic_order": "none"}, "notes_on_the_results": {"notes": ["The basins leave out 3% of the cell, where the density is under 0.001 electrons per bohr³.", "The remaining notes are on the crystal's structure and ground state.", "The crystal's relaxation moved far from the starting structure.", "The crystal's relaxation began in space group P2_1/m with 12 atoms in the primitive cell, and ended within 0.03 Å of the higher symmetry of space group Cmcm."]}, "run_times": {"this_property": ["Our DFT code, r²SCAN single point with Bader charges (12 atoms, 144 k-points): 22 s on 4 vCPUs (AMD EPYC)."]}}